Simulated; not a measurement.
{"formula": "BaMg6Al2", "space_group": "P4/mmm", "property": "electric field gradients and quadrupole couplings", "method": {"name": "r²SCAN", "program": "dft", "known_error": "In our tests on 74 crystals, 83 quadrupole couplings of various elements lay typically 10% from the measured ones, and within 25% four times in five, though small ones can be far off."}, "notes": ["The gradients are for atoms at rest. Vzz is the tensor's principal value of largest size. A coupling is the size of eQVzz/h, for the isotope's tabulated quadrupole moment Q (Stone, IAEA, INDC(NDS)-0833, 2021). A site's number counts its element's sites in the structure's order."], "caution": "Some of these results are doubtful; see the notes after them.", "values": {"sites": {"Ba": {"Vzz_1e21_V_per_m2": 4.55, "asymmetry": 0.0, "isotope": "137Ba", "quadrupole_coupling_size_MHz": 26.0, "highest_NQR_line_MHz": 13.0}, "Mg1": {"Vzz_1e21_V_per_m2": -0.26, "asymmetry": 0.0, "isotope": "25Mg", "quadrupole_coupling_size_MHz": 1.25, "highest_NQR_line_MHz": 0.376}, "Mg2": {"Vzz_1e21_V_per_m2": 0.4, "asymmetry": 0.0, "isotope": "25Mg", "quadrupole_coupling_size_MHz": 1.94, "highest_NQR_line_MHz": 0.583}, "Mg3": {"Vzz_1e21_V_per_m2": -0.91, "asymmetry": 0.59, "isotope": "25Mg", "quadrupole_coupling_size_MHz": 4.39, "highest_NQR_line_MHz": 1.24}, "Al": {"Vzz_1e21_V_per_m2": 0.84, "asymmetry": 0.0, "Vzz_axis": "along c (towards a neighbouring Al)", "isotope": "27Al", "quadrupole_coupling_size_MHz": 2.97, "highest_NQR_line_MHz": 0.891}}}, "structure": {"cell": {"a": 4.817, "c": 9.764}, "sites": [["Ba", "1a", 0, 0, 0], ["Mg", "1b", 0, 0, 0.5], ["Mg", "1d", 0.5, 0.5, 0.5], ["Mg", "4i", 0, 0.5, 0.2953], ["Al", "2h", 0.5, 0.5, 0.1377]], "relaxed_in": "r²SCAN", "starting_structure": "a calculated one from the Alexandria database"}, "ground_state": {"method": "r²SCAN", "program": "dft", "energy_above_hull_meV_per_atom": 18, "magnetic_order": "none"}, "notes_on_the_results": {"notes": ["By Löwdin's projections, Al's p orbital along the axis of Vzz holds 0.96 electrons, and the two across it 1.04 each on average. These counts move charge from anions to cations, so they compare only between sites with like neighbours, and to about 0.03 electron. In our tests an imbalance of under 0.2 electron followed the gradient poorly.", "At Ba, Mg1, Mg2 and Mg3, a coarser mesh of k-points may change the gradient by up to a quarter, or by 0.04 × 10²¹ V/m² where it is small."]}, "run_times": {"this_property": ["r²SCAN single point with electric field gradients (9 atoms, 1,728 k-points): 9 s on 16 vCPUs (AMD EPYC).", "r²SCAN single point with electric field gradients (9 atoms, 800 k-points): 18 s on 4 vCPUs (AMD EPYC).", "r²SCAN single point (9 atoms, 384 k-points): 12 s on 4 vCPUs (AMD EPYC).", "Together these used 4.4 vCPU-minutes."]}}